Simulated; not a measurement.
{"formula": "SrMg6Ag6", "space_group": "Immm", "property": "relaxed structure and formation energy", "method": {"name": "r²SCAN", "program": "dft", "known_error": "On alloys and other crystals with few anions or none in our tests, it missed measured formation enthalpies by 0.05 eV per atom and volumes by 1.5% on average. Its competing phases and elements may have used any of our builds. Put on one zero, their energies agreed within 0.13 meV per atom in nine of ten, but about one magnetic run in fifty ended in another state."}, "notes": ["A learned potential took the relaxation's first steps, and DFT finished it. No distortion of lower symmetry was looked for, except any that an order of spins or orbitals brings, so the crystal may be unstable against one.", "The hull is built from a list of measured and predicted phases of these elements, in the same method. Most of those were relaxed by a learned potential and then loosely by DFT, which in a few left the potential's cell as it was.", "In our tests the cohesive energies of 22 transition metals missed by 0.4 eV per atom on average, and a compound carries its elements' errors in proportion.", "The states at the Fermi level are averaged over about 0.1 eV.", "A label such as Mg1 counts that element's sites, in the structure's order.", "The formation energy is relative to fcc Sr (ferromagnetic in r²SCAN, unlike the real metal; the moments lower that metal by about 8 meV per Sr atom), hcp Mg and fcc Ag.", "Our list of phases has no other structure of this formula, so none was compared."], "values": {"formation_energy_eV_per_atom": -0.166, "energy_above_hull_meV_per_atom": 51, "cohesive_energy_eV_per_atom": 2.42, "band_gap_eV": 0.0, "states_at_fermi_level_per_eV_per_atom": 0.42, "unenhanced_sommerfeld_coefficient_mJ_per_K2_per_mol_of_atoms": 1.0, "density_g_per_cm3": 5.45, "volume_Å3_per_atom": 20.64, "magnetic_order": "none", "dimensions_of_bonding": 3, "is_polar": false, "nearest_neighbours_Å": {"Ag–Ag": 2.79, "Mg–Ag": 2.83, "Mg–Mg": 2.95, "Sr–Mg": 3.35}, "neighbours": {"Sr": "8 Mg (2 at 3.35, 4 at 3.45 and 2 at 3.50 Å) and 12 Ag (4 at 3.54 and 8 at 3.74 Å)", "Mg1": "7 Mg (1 at 2.97, 2 at 3.30 and 4 at 3.49 Å), 6 Ag (4 at 3.00 and 2 at 3.02 Å) and 1 Sr at 3.35 Å", "Mg2": "7 Mg (1 at 2.95, 2 at 3.15 and 4 at 3.49 Å), 6 Ag (4 at 2.97 and 2 at 3.04 Å) and 1 Sr at 3.50 Å", "Mg3": "6 Ag (4 at 2.83 and 2 at 2.98 Å), 4 Mg (2 at 3.15 and 2 at 3.30 Å) and 2 Sr at 3.45 Å [distorted icosahedron]", "Ag1": "4 Ag at 2.86 Å, 6 Mg (2 at 2.98, 2 at 3.02 and 2 at 3.04 Å) and 2 Sr at 3.54 Å [distorted icosahedron]", "Ag2": "4 Ag (2 at 2.79 and 2 at 2.86 Å), 6 Mg (2 at 2.83, 2 at 2.97 and 2 at 3.00 Å) and 2 Sr at 3.74 Å [icosahedron]"}, "lowest_mixture_of_other_formulas": [{"formula": "MgAg", "space_group": "Pm-3m", "share_of_atoms": 0.718, "formation_energy_eV_per_atom": -0.211, "structure_is_from": "the Materials Project"}, {"formula": "SrMg4Ag2", "space_group": "P4_2/mnm", "share_of_atoms": 0.179, "formation_energy_eV_per_atom": -0.2, "structure_is_from": "Alexandria"}, {"formula": "SrAg", "space_group": "Pnma", "share_of_atoms": 0.103, "formation_energy_eV_per_atom": -0.29, "structure_is_from": "the Materials Project"}], "energy_above_that_mixture_meV_per_atom": 51}, "structure": {"cell": {"a": 5.573, "b": 9.668, "c": 9.959}, "sites": [["Sr", "2a", 0, 0, 0], ["Mg", "4g", 0, 0.3463, 0], ["Mg", "4i", 0, 0, 0.3517], ["Mg", "4j", 0.5, 0, 0.2045], ["Ag", "4h", 0, 0.2749, 0.5], ["Ag", "8k", 0.25, 0.25, 0.25]], "relaxed_in": "r²SCAN", "before_relaxation": {"source": "a calculated one from the Alexandria database", "space_group": "Immm", "cell": {"a": 5.669, "b": 9.664, "c": 10.04}, "sites": [["Sr", "2a", 0, 0, 0], ["Mg", "4g", 0, 0.345, 0], ["Mg", "4i", 0, 0, 0.3505], ["Mg", "4j", 0.5, 0, 0.2022], ["Ag", "4h", 0, 0.2736, 0.5], ["Ag", "8k", 0.25, 0.25, 0.25]]}}, "notes_on_the_results": {"notes": ["No lower state came from starting with parallel spins."]}, "run_times": {"relaxation_and_ground_state": ["The learned potential PET-MAD, first guess at the structure, which DFT may not use (13 atoms): 13 s on 4 vCPUs (AMD EPYC).", "r²SCAN single point, 2 runs (13 atoms): 15 s (144 k-points, light settings) and 20 s (32 k-points, spin-polarised) on 4 vCPUs (Intel Xeon).", "r²SCAN single point, 3 runs (13 atoms): from 10 s (144 k-points, spin-polarised, light settings) to 16 s (375 k-points) on 16 vCPUs (Intel Xeon), summing to 40 s.", "r²SCAN relaxation, 2 runs (13 atoms, 4 steps): 13 s (160 k-points) and 23 s (375 k-points) on 16 vCPUs (Intel Xeon).", "r²SCAN single point with band energies (13 atoms, 160 k-points, bands at 136 k-points): 26 s on 16 vCPUs (Intel Xeon).", "Together these used 30 vCPU-minutes."]}}